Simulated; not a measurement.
{"formula": "Mn6TaO12", "space_group": "R-3", "property": "electric field gradients and quadrupole couplings", "method": {"name": "r²SCAN+U (U = 1.7 eV on Mn)", "program": "dft", "known_error": "In our tests on 74 crystals, none a known magnet or with a U, 83 quadrupole couplings lay typically 10% from the measured ones, but small ones can be far off, and in four salts with nearly degenerate d orbitals Fe's Mössbauer splittings were mostly 1.6 to 3 times too large."}, "notes": ["The gradients are for atoms at rest. Vzz is the tensor's principal value of largest size. A coupling is the size of eQVzz/h, for the isotope's tabulated quadrupole moment Q (Stone, IAEA, INDC(NDS)-0833, 2021). A site's number counts its element's sites in the structure's order.", "Spin–orbit coupling is left out, which can move the gradients at and beside Ta. In our tests it moved some heavy elements' by next to nothing, and Bi's in Bi₂Se₃ by over half.", "The gradients are those of the magnetic state, whose order, uneven filling of the orbitals or slight distortion can give a site a gradient or an asymmetry that the structure's symmetry forbids. Where it makes a site's atoms differ, the largest is given. An NQR line leaves out the hyperfine field of that order, which would split it.", "The remaining notes are on the crystal's structure and ground state.", "r²SCAN+U can choose the wrong magnetic order, or give one to a crystal that really has none.", "With a U, an order of the d orbitals can distort a crystal far more than it really does."], "caution": "Some of these results are doubtful; see the notes after them.", "structure": {"cell": {"a": 8.824, "c": 17.951}, "sites": [["Mn", "18f", 0.0072, 0.7689, 0.4328], ["Mn", "18f", 0.0583, 0.8025, 0.9077], ["Ta", "6c", 0, 0, 0.2761], ["O", "18f", 0.0027, 0.1892, 0.67], ["O", "18f", 0.0145, 0.2362, 0.4557], ["O", "18f", 0.0461, 0.8445, 0.0743], ["O", "18f", 0.0548, 0.8484, 0.7921]], "relaxed_in": "r²SCAN+U (U = 1.7 eV on Mn)", "starting_structure": "a calculated one from the Alexandria database"}, "values": {"sites": {"Mn1": {"Vzz_1e21_V_per_m2": 2.34, "asymmetry": 0.8, "Vzz_axis": "at 55° to its shortest bond (to O)", "isotope": "55Mn", "quadrupole_coupling_size_MHz": 18.7, "highest_NQR_line_MHz": 5.1}, "Mn2": {"Vzz_1e21_V_per_m2": 1.18, "asymmetry": 0.84, "Vzz_axis": "at 82° to its shortest bond (to O)", "isotope": "55Mn", "quadrupole_coupling_size_MHz": 9.4, "highest_NQR_line_MHz": 2.55}, "Ta": {"Vzz_1e21_V_per_m2": 7.06, "asymmetry": 0.0, "isotope": "181Ta", "quadrupole_coupling_size_MHz": 541, "highest_NQR_line_MHz": 116}, "O1": {"Vzz_1e21_V_per_m2": 5.25, "asymmetry": 0.46, "isotope": "17O", "quadrupole_coupling_size_MHz": 3.25, "highest_NQR_line_MHz": 0.938}, "O2": {"Vzz_1e21_V_per_m2": 3.78, "asymmetry": 0.95, "isotope": "17O", "quadrupole_coupling_size_MHz": 2.34, "highest_NQR_line_MHz": 0.624}, "O3": {"Vzz_1e21_V_per_m2": -8.24, "asymmetry": 0.47, "isotope": "17O", "quadrupole_coupling_size_MHz": 5.1, "highest_NQR_line_MHz": 1.47}, "O4": {"Vzz_1e21_V_per_m2": 3.08, "asymmetry": 0.19, "isotope": "17O", "quadrupole_coupling_size_MHz": 1.91, "highest_NQR_line_MHz": 0.567}}}, "ground_state": {"method": "r²SCAN+U", "program": "dft", "energy_above_hull_meV_per_atom": 65, "magnetic_order": "ferromagnetic", "kind_of_order_is_decided_in_this_method": false}, "notes_on_the_results": {"notes": ["By Löwdin's projections, Mn1's d orbitals hold 5.01 electrons, and dxy + dx²−y² − (dxz + dyz)/2 − dz² is +0.18, with z along the axis of Vzz; Mn2's d orbitals hold 4.99 electrons, and dxy + dx²−y² − (dxz + dyz)/2 − dz² is −0.26, with z along the axis of Vzz. These counts move charge from anions to cations, so they compare only between sites with like neighbours, and to about 0.03 electron. A positive imbalance makes Vzz more positive, but uneven p orbitals, which aren't counted, often outweigh it.", "At Ta, O1, O2, O3 and O4, a coarser mesh of k-points may change the gradient by up to a quarter, or by 0.04 × 10²¹ V/m² where it is small.", "Where the asymmetry is near 1, Vzz's sign and axis say little.", "The remaining notes are on the crystal's structure and ground state.", "The crystal's relaxation began in space group R-3 with 19 atoms in the primitive cell, and didn't keep that symmetry.", "The electrons with a U may settle in several states, and this is the lowest that a search found in this cell.", "The ground state's Fermi level lies about 0.2 eV below a gap of about 0.6 eV, with 2 holes between them for every 38 atoms.", "The crystal comes out as a metal with its U, which suits insulators: a U favours moments, and an order of charges or orbitals that would open a gap can be missed."]}, "run_times": {"this_property": ["r²SCAN+U single point with electric field gradients, 2 runs (76 atoms, spin-polarised): 4.5 min (81 k-points) and 14 min (196 k-points) on 16 vCPUs (AMD EPYC).", "r²SCAN+U single point (76 atoms, 196 k-points, spin-polarised): 5.5 min on 32 vCPUs (AMD EPYC).", "Together these used 7.9 vCPU-hours."]}}